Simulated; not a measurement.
{"formula": "Ni2NbSn", "space_group": "Fm-3m", "property": "the elastic constants, and the bulk, shear and Young's moduli, in HSE06+D3", "method": {"name": "small strains in HSE06, starting from the crystal as relaxed in HSE06+D3", "program": "dft", "run_in": "HSE06+D3", "as_run": ["The DFT code strained the relaxed crystal in HSE06+D3. Its stresses are corrected for a coarse k-mesh by runs of r²SCAN+rVV10. r²SCAN has next to no gap there, so that correction is rough."], "in_general": "The crystal is relaxed in HSE06, with D3 dispersion if its ground state is in HSE06+D3 or has layers, chains or molecules, and strained slightly along each independent direction, in its magnetic order. Each cell's atoms are relaxed on a coarse k-mesh, and r²SCAN's change of stress on a fine one corrects for that, except in magnetic, correlated or nearly gapless insulators. The moduli are Hill's means at 0 K. The DFT code relaxes the crystal and each strained cell's atoms, and gives the stresses. Our own scripts combine them and fit the constants.", "caveats": ["Those differ slightly, which adds to the error of any difference between the runs, and can by itself fail a check."]}, "caution": "Some of these results are doubtful; see the notes after them.", "structure": {"cell": {"a": 6.043}, "sites": [["Ni", "8c", 0.25, 0.25, 0.25], ["Nb", "4a", 0, 0, 0], ["Sn", "4b", 0.5, 0.5, 0.5]], "relaxed_in": "HSE06+D3", "starting_structure": "a measured one from the Crystallography Open Database"}, "values": {"bulk_modulus_in_HSE06+D3_in_GPa": 215, "shear_modulus_in_HSE06+D3_in_GPa": 72, "Young's_modulus_in_HSE06+D3_in_GPa": 195}, "notes_on_the_results": {"notes": ["The DFT code strained the relaxed crystal in HSE06+D3. Its stresses are corrected for a coarse k-mesh by runs of r²SCAN+rVV10. r²SCAN has next to no gap there, so that correction is rough.", "Elastic constants in GPa (atoms relaxed under strains of about 2%): C₁₁ = 264, C₁₂ = 190, C₄₄ = 113.", "A polycrystal, by Hill's mean: bulk modulus 215 GPa, shear modulus 72.1 GPa, Young's modulus 195 GPa, Poisson's ratio 0.35.", "With 729 k-points on the coarse mesh in place of 432, the bulk and shear moduli are 215 and 68.6 GPa, and single strains' stiffnesses move by up to 12%.", "Held at the hybrid's lattice and not its own, and with its atoms relaxed, r²SCAN+rVV10 gives a bulk modulus of 236 GPa and a shear modulus of 57.9 GPa."], "on_the_method": {"caveats": ["With 729 k-points on the coarse mesh in place of 432, the bulk and shear moduli are 215 and 68.6 GPa, and single strains' stiffnesses move by up to 12%."]}}, "run_times": {"this_calculation": ["r²SCAN+rVV10 relaxation in a fixed cell for the elastic constants, 3 runs (4 atoms, 17×17×17 k-mesh): from 6 s (1 step) to 30 s (3 steps) on 16 vCPUs, summing to 49 s.", "HSE06+D3 relaxation in a fixed cell for the elastic constants, 2 runs (4 atoms, 432 k-points, 3 steps): 1.8 to 2.6 min each on 16 vCPUs (Intel Xeon).", "r²SCAN+rVV10 single point for the elastic constants, 4 runs (4 atoms): from 5 s (432 k-points) to 9 s (9×9×9 k-mesh) on 4 vCPUs (Intel Xeon), summing to 30 s.", "r²SCAN+rVV10 single point for the elastic constants, 2 runs (4 atoms, 17×17×17 k-mesh): 8 to 14 s each on 16 vCPUs.", "HSE06+D3 single point for the elastic constants, 2 runs (4 atoms, 9×9×9 k-mesh): 71 s to 1.9 min each on 16 vCPUs (Intel Xeon).", "Together these used 2.3 vCPU-hours."]}}